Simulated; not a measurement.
{"formula": "AcAlRuO6", "space_group": "P-31c", "property": "magnetic ground state among collinear orders", "method": {"name": "r²SCAN", "program": "dft", "known_error": "On insulators without a U in our tests, it told rightly whether a magnet has a net moment or is an antiferromagnet in 124 of 135, missed measured ordered moments by 0.4 μB on average, and gave an order to 9 of 22 that really have none."}, "notes": ["The moments are spins alone, and a site's is that within a sphere whose radius is about 0.4 of its atom's shortest bond. That holds only a third to three quarters of a 4d or 5d ion's spin.", "The values with spin–orbit coupling rest on a further run, with no atom moved and the spins started along c. All the others leave it out.", "The magnetic orders were compared without spin–orbit coupling, which is strong on Ru, and can change which is lowest.", "The nearest spins form triangles, whose three spins can't all be opposed. So a non-collinear order, which this search leaves out, may be lower."], "caution": "Some of these results are doubtful; see the notes after them.", "values": {"magnetic_order": "antiferromagnetic", "kind_of_order_is_decided_in_this_method": true, "net_moment_μB_per_formula_unit": 0.0, "site_moments_μB": {"Ru": [1.01, -1.01], "O": [0.12, -0.12, 0.08, -0.08, 0.02, -0.02]}, "with_spin_orbit": {"sizes_of_spin_moments_μB": {"Ru": 1.0}}, "without_it_on_the_same_k_points": {"sizes_of_spin_moments_μB": {"Ru": 1.01}}, "list_of_orders": [{"order": "parallel spins", "energy_meV_per_magnetic_atom": 0}, {"order": "spins opposed in none of the Ru–Ru pairs at 5.06 Å and half at 6.10 Å", "energy_meV_per_magnetic_atom": 15.7}, {"order": "spins opposed in 2/3 of the Ru–Ru pairs at 5.06 Å and 2/3 at 6.10 Å", "energy_meV_per_magnetic_atom": 18.8}, {"order": "spins opposed in 2/3 of the Ru–Ru pairs at 5.06 Å and half at 6.10 Å", "energy_meV_per_magnetic_atom": 29}, {"order": "the ground state's order (spins opposed in 2/3 of the Ru–Ru pairs at 5.06 Å and 1/3 at 6.10 Å)", "energy_meV_per_magnetic_atom": 40}]}, "structure": {"cell": {"a": 5.065, "c": 10.689}, "sites": [["Al", "2c", "1/3", "2/3", 0.25], ["Ac", "2b", 0, 0, 0], ["Ru", "2d", "2/3", "1/3", 0.25], ["O", "12i", 0.0022, 0.3889, 0.1493]], "relaxed_in": "r²SCAN", "starting_structure": "a calculated one from the Alexandria database"}, "ground_state": {"method": "r²SCAN", "program": "dft", "energy_above_hull_meV_per_atom": 26}, "notes_on_the_results": {"notes": ["By their coarse meshes of k-points, the list's energies can be several meV off.", "Spins are opposed in 2/3 of the Ru–Ru pairs at 5.06 Å and in 1/3 at 6.09 Å. The spins form (100) layers 1.5 to 2.9 Å apart, two up and two down.", "This is the lowest state found from nine collinear starts. The list's distances and energies, per Ru, are from rougher runs with fewer k-points, on the structure to which parallel spins first relaxed. With the two compared states relaxed and with the full k-points, this state lies 2.7 meV per Ru below parallel spins. The list leaves out further states, from +33 up.", "The starting structure's symmetry leaves electrons in a partly filled degenerate level, which this order's lower symmetry splits. Parallel spins weren't found with the same distortion, so the small difference between the two may hold more than a coupling of the spins.", "In its magnetic order, a distortion strains the crystal by up to 2.2% and shifts atoms by up to 0.07 Å, which is averaged out in the structure that is given. Before that averaging, Ru has 6 O (2 at 1.87, 2 at 1.93 and 2 at 1.94 Å).", "The ground state's band edges weren't searched for again with spin–orbit coupling, so its gap with that may be too wide.", "Without a U, the gap in r²SCAN of a compound with moments on an open d shell can be several times too narrow."]}}